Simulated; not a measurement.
{"formula": "Gd3AlVS7", "space_group": "P6_3", "property": "refractive index and optical absorption", "method": {"name": "r²SCAN by independent particles, moved to HSE06's gap, without excitons, local fields, phonons or spin–orbit coupling", "program": "dft", "known_error": "We have no test on magnets, and in our tests on 54 other crystals with direct gaps over 1.2 eV, it missed the refractive index measured below the gap by 3% on average."}, "notes": ["In a magnet one shift for all transitions is crude, and those within an ion's own shell, which colour many such crystals, are missing. Its magnetic order, with its orbitals, has less symmetry than the given structure, and so adds to any difference between polarisations. Domains, or warmth, would average that part out. r²SCAN misplaces the f levels of Gd, so the transitions from or to them are unreliable.", "HSE06 can open a false gap in a magnetic chalcogenide, pnictide or intermetallic compound of V, Cr, Fe, Co or Ni that is really a metal, or make a real gap far too wide: in one of our tests three times the measured one.", "The onsets share the error of HSE06's gap. In our tests on 44 magnetic insulators of 3d metals, HSE06 missed the measured gap, mostly an edge of absorption, by 0.7 eV on average, and was usually too wide.", "The remaining notes are on the crystal's structure and ground state.", "r²SCAN can choose the wrong magnetic order, or give one to a crystal that really has none."], "caution": "Some of these results are doubtful; see the notes after them.", "values": {"refractive_index_at_long_wavelengths": 2.5, "electronic_permittivity": 6.27, "refractive_index_at_589_nm": 2.66, "refractive_index_at_589_nm_by_polarisation": {"across c": 2.65, "along c": 2.69}, "birefringence_at_long_wavelengths": 0.026, "birefringence_at_589_nm": 0.05, "abbe_number": null, "onset_of_direct_absorption_at_1_per_μm_eV": 2.58, "onset_above_band_gap_eV": 0.19, "onset_of_direct_absorption_at_10_per_μm_eV": 2.86, "direct_absorption_at_589_nm_per_μm": 0, "efficiency_of_an_ideal_solar_cell_0.5_μm_thick_by_direct_absorption_percent": 10.9}, "structure": {"cell": {"a": 9.707, "c": 6.17}, "sites": [["Gd", "6c", 0.1535, 0.3782, 0], ["Al", "2b", "1/3", "2/3", 0.4246], ["V", "2a", 0, 0, 0.3363], ["S", "2b", "1/3", "2/3", 0.786], ["S", "6c", 0.1006, 0.2347, 0.5891], ["S", "6c", 0.0925, 0.5707, 0.273]], "relaxed_in": "r²SCAN", "starting_structure": "a calculated one from the Materials Project"}, "ground_state": {"method": "r²SCAN", "program": "dft", "energy_above_hull_meV_per_atom": 0, "magnetic_order": "antiferromagnetic", "kind_of_order_is_decided_in_this_method": false}, "notes_on_the_results": {"notes": ["Every transition is moved up by 1.10 eV, which makes the least direct gap 2.41 eV, as in HSE06. That is also its band gap, to within 0.02 eV.", "The transition across r²SCAN's least direct gap, at L, is forbidden or nearly so: its Kane energy 2|p|²/m is under 0.01 eV. The first transition at that point whose mean Kane energy is 1 eV or more lies 2.28 eV higher.", "Some polarisation reaches 1 per μm at 2.57 eV, and at 2.65 eV all of them do, a spread of 0.08 eV. By axis, it is first reached at 2.63 eV across c and 2.57 eV along c.", "Up to 9 eV, the mean ε₂, smoothed, has peaks of 1.8 at 3.0 eV and 9.5 at 7.2 eV.", "The mean index rises by 0.2051 from 656 to 486 nm, for an Abbe number of 8.1, which doesn't count, since the crystal absorbs at or near those wavelengths.", "Sunlight (AM1.5G) offers 7.6 mA/cm² above the band gap of 2.40 eV, of which a film 500 nm thick on a mirror, with no reflection at its front, absorbs 5.7. With only the radiative loss of a perfect absorber with that gap, a film's efficiency would be 10.9%.", "The order of its spins splits polarisations that the given structure makes alike, so the spread of the onsets is unsure, and the birefringence may owe something to that order.", "The remaining notes are on the crystal's structure and ground state.", "The magnetic order is undecided, since the lowest states are too close to rank with confidence.", "Without a U, the gap in r²SCAN of a compound with moments on an open d shell can be several times too narrow."]}, "run_times": {"this_property": ["HSE06 single point with band energies (24 atoms, 20 k-points, bands at 8 k-points, spin-polarised): 4.2 min on 16 vCPUs (AMD EPYC).", "r²SCAN single point with independent-particle optics, 2 runs (24 atoms, 96 k-points, spin-polarised): 4.2 min (1 k-point for the optics, 116 empty bands) and 80 min (178 empty bands) on 16 vCPUs (AMD EPYC).", "Together these used 24 vCPU-hours."]}}